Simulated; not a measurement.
{"step": "Co(CH2CHCH2)(CO)3* → Co(CO)3* + CH2CHCH2*", "face": "CoSi₂(111)", "about": "Part of a network of reactions for the thermal atomic layer deposition of CoSi2 on itself. The slab was cut from the crystal at rev-vdW-DF2's lattice (a = 5.349 Å), and is 10.7 Å thick, with its lowest 50% of atoms held and Si outermost. In rev-vdW-DF2 it had the lowest surface energy of 18 endings of 9 low-index faces that aren't polar, each in its smallest cell, at chemical potentials midway between those of the film's equilibria with its two neighbouring solids. In rev-vdW-DF2's tests of this slab with Cl, CO and an adatom, a finer k-mesh than the energies' moved an energy of adsorption by up to 0.02 eV (1.6%), a wider cell (where the site was the same) by 0.01 eV (1.2%), and more held layers by 0.09 eV (7.5%), where the percentages are of those energies' mean size.", "method": "Plane-wave PAW DFT in our DFT code. rev-vdW-DF2 made the structures and vibrations, from starts that learned potentials proposed, and r²SCAN+rVV10, optB88-vdW and RPBE are single points on those structures. optB88-vdW is close kin to rev-vdW-DF2, so their agreement shows little, and RPBE has no dispersion, so it binds large fragments too weakly. A star marks what is adsorbed. Each fragment is alone in its cell on a clean face, where a film that grows is crowded and rough. Energies are electronic, with no zero-point energy unless they say so. The slab is Co48Si96, with its lowest 72 atoms held, in a cell of 1.49 nm² by 30 Å, with a dipole correction. Its k-mesh is 2×2 shifted for structures and 3×3 shifted for energies, which are extrapolated from a Gaussian smearing of 0.2 eV. Each energy had a search for lower electronic states. rev-vdW-DF2's also tested for a magnet, and the other methods have spin only where it found one. Wavenumbers are with the slab held still, so by the reduced mass the stretch of a bond to one of its atoms is too low, by up to about half where that atom is much the lighter. Reactants and products are each at their lowest found, and apart, from runs that aren't among those timed here. For a metal complex that any cycle doses, a whole silane, H2, O2, O3 and N2O, that is only among the forms in which it lands from the gas. Free molecules and solids were relaxed in rev-vdW-DF2 too, in cells and meshes of their own, and each method has one cutoff for them and the slab. Atoms count as bonded within 1.22 times the sum of their covalent radii plus 0.1 Å, and hollows of different stacking aren't told apart.", "search": "The learned potential PET-MAD began 32 scans, and refined the lowest, which it also tried at 24 other places. Another learned potential climbed from 32 copies of the lowest tops. DFT tried 1 of the lowest paths, and a lower one may exist. Moves between sites and conformers are taken to be faster than the step. One calculator jumped between all these structures, which is the likely cause of any warning on its trajectory's energy.", "known_errors": ["Against 15 barriers of small molecules on Ru, Rh, Ir and NiAl, derived from measurements (three are those of functionals that match molecular beams, one of them RPBE), the mean absolute error was 0.41 eV (46% of the mean size) in rev-vdW-DF2, 0.50 (55%) in r²SCAN+rVV10, 0.35 (39%) in optB88-vdW and 0.16 (18%) in RPBE. On average rev-vdW-DF2 put the 7 from the gas 0.56 eV (77%) too low, the 5 splittings on the surface 0.29 eV (31%) too low and the 3 recombinations 0.28 eV (22%) too high. In rev-vdW-DF2, 29 differences between them of over 0.2 eV (0.87 on average) were 58% off, and 86% had the right sign. So rev-vdW-DF2 missed our pass mark (0.2 eV and 25%, with differences under 50% off and 85% right in sign). RPBE met it. Trends between faces are barely tested. No measured case had a halogen, a precursor or a large ligand, or was on Mo or a silicide.", "In all 26 whole reactions that were checked against tabulated enthalpies (of metal halides, carbonyls and RuO₄), all four methods put the way from the gaseous precursor to the film too far uphill, by a mean 1.6 to 1.9 eV a molecule (47% to 57% of the mean size). Their spread doesn't show this error, and how it's shared among the steps is unknown.", "A random 162 steps were searched again on PET-MAD alone, about three times as hard and from another seed. In rev-vdW-DF2 its top was over 0.1 eV lower (about 14% of a typical barrier) in 24, and that much higher in 11. Only 10 of the lower ones were converged saddles that lead to the products, and those were at most 0.5 eV lower.", "As a test of the program alone, VASP made r²SCAN+rVV10 single points on the same structures for 1099 steps of smaller fragments without spin. Its barriers differed from our DFT code's by a mean 0.004 eV (0.6% of their mean size), and by at most 0.03."], "outcome": "The top is a saddle that was converged on DFT's forces, with a negative curvature along its mode. DFT relaxations from its two sides gave the structures before and after it. Those could stop at 0.05 eV/Å, so either may be a shelf and no true minimum. It's the highest point of a path of several stages, not all of which DFT followed. The reactants are still whole on both sides of this saddle, so it only changes how they're bound. A further search went on from there towards the products, and its top lies 0.41 eV lower in rev-vdW-DF2.", "top_above_the_reactants_eV": {"rev-vdW-DF2": 0.87, "r²SCAN+rVV10": 0.89, "optB88-vdW": 0.86, "RPBE": 1.08, "range": "0.22 eV, 24% of their mean size (0.03 eV without RPBE)"}, "top_above_the_free_molecule_eV": {"rev-vdW-DF2": 0.31, "r²SCAN+rVV10": 0.27, "optB88-vdW": 0.17, "RPBE": 1.37, "range": "1.20 eV, 226% of their mean size (0.14 eV without RPBE)", "signs": "agree"}, "reaction_energy_eV": {"rev-vdW-DF2": -1.64, "r²SCAN+rVV10": -1.95, "optB88-vdW": -1.43, "RPBE": -1.09, "range": "0.86 eV, 56% of their mean size (0.52 eV without RPBE)", "signs": "agree"}, "rates": {"about": "By transition-state theory, at kT/h over the highest in free energy of the top and the two sides, with no tunnelling, diffusion or count of equivalent paths. Where two fragments meet, a constant is per site, and is to be multiplied by both coverages. The adsorbate's atoms vibrate harmonically on a rigid slab, with imaginary modes and those under 50 cm⁻¹ raised to that, which understates the entropy of what is loosely bound.", "°C": [200, 300, 400], "forward": {"rev-vdW-DF2_zero_point_change_to_the_top_eV": -0.04, "rev-vdW-DF2_prefactor_over_the_top_at_300_°C_per_s": "2.6e+12", "log10_rate_constant_per_s": {"rev-vdW-DF2": [3.5, 5.1, 6.2], "r²SCAN+rVV10": [3.3, 4.9, 6.1], "optB88-vdW": [3.6, 5.2, 6.3], "RPBE": [1.2, 3.2, 4.6], "range": [2.4, 2.0, 1.7], "range_without_RPBE": [0.3, 0.3, 0.2]}}, "backward": {"rev-vdW-DF2_zero_point_change_to_the_top_eV": 0.0, "rev-vdW-DF2_prefactor_over_the_top_at_300_°C_per_s": "3.8e+13", "log10_rate_constant_per_s": {"rev-vdW-DF2": [-13.2, -8.5, -5.2], "r²SCAN+rVV10": [-16.7, -11.4, -7.6], "optB88-vdW": [-10.9, -6.6, -3.5], "RPBE": [-9.7, -5.6, -2.7], "range": [7.0, 5.8, 4.9], "range_without_RPBE": [5.8, 4.8, 4.1]}}, "from_the_gas": {"about": "Of an ideal gas that is trapped at every collision, and then either leaves or takes this step, on 15 sites a nm².", "collisions_per_site_and_s_at_10_Pa": [6000.0, 5400.0, 5000.0], "log10_chance_per_collision": {"rev-vdW-DF2": [-8.4, -7.7, -7.1], "r²SCAN+rVV10": [-8.0, -7.3, -6.8], "optB88-vdW": [-6.9, -6.4, -6.1], "RPBE": [-19.7, -17.0, -15.0], "range": [12.8, 10.6, 8.9], "range_without_RPBE": [1.5, 1.3, 1.0]}}}, "in_rev-vdW-DF2": {"apart": {"Co(CH2CHCH2)(CO)3*": "no bond to the slab", "Co(CO)3*": "Co to 1 Co and 3 Si", "CH2CHCH2*": "C to 1 Co and 1 Si; C to 1 Co; C to 1 Si"}, "along_the_path": {"before": {"eV_against_the_top_on_the_structures_mesh": -0.87, "parting_Co1–C2_Å": 2.11, "bonded": "no bond to the slab"}, "top": {"eV_against_the_top_on_the_structures_mesh": 0.0, "parting_Co1–C2_Å": 2.06, "bonded": "Co to 1 Si"}, "after": {"eV_against_the_top_on_the_structures_mesh": -0.63, "parting_Co1–C2_Å": 2.16, "bonded": "Co to 1 Si"}}, "at_the_top": {"bonds_to_the_slab_Å": {"Co1–Si(s)": [2.63]}, "own_bonds_Å": {"Co1–C2": 2.06, "C2–C5": 1.45, "C5–C7": 1.36, "Co1–C10": 1.79, "C10–O11": 1.15, "Co1–C12": 1.75, "C12–O13": 1.15, "Co1–C14": 1.78, "C14–O15": 1.15}, "bader_charge_e": -0.01, "bader_charges_e": {"Co1": 0.6, "C2": -0.14, "C5": -0.06, "C7": -0.04, "C10": 0.97, "O11": -1.11, "C12": 0.94, "O13": -1.12, "C14": 0.93, "O15": -1.12}, "work_function_eV": {"clean": 5.15, "with_it": 4.82}, "largest_move_of_a_slab_atom_Å": 0.21, "wavenumbers_cm-1": "53i 35 41 44 57 69 78 88 95 101 115 124 164 257 338 388 398 412 422 471 478 508 523 539 549 610 804 881 927 948 1000 1029 1176 1277 1390 1440 1556 1976 1990 2025 2993 3026 3044 3068 3131", "structure_Å": "Co1 0.00 0.00 2.84; C2 1.94 -0.61 3.17; H3 2.28 -0.45 4.20; H4 2.58 -0.10 2.43; C5 1.57 -1.97 2.81; H6 1.53 -2.20 1.75; C7 1.29 -2.98 3.68; H8 1.33 -2.84 4.76; H9 1.03 -3.97 3.31; C10 -0.26 -0.38 4.56; O11 -0.43 -0.47 5.70; C12 0.62 1.64 2.73; O13 1.05 2.70 2.84; C14 -1.75 0.21 2.60; O15 -2.89 0.41 2.65; Si(s) 0.11 0.19 0.21"}}, "notes": ["Co(CH2CHCH2)(CO)3* is taken as it lands from the gas, with no full bond from its Co to the slab. A form with one may be much lower, and may be the one in which it lands on another face.", "Whatever has over nine atoms other than H is in a wider cell than the rest. Each energy is taken against its own cell's clean slab.", "In RPBE the reactant lies above the free molecule at this structure, so that method's rates here mean little."], "run_times": ["a search for a fragment's poses with the learned potential PET-MAD (159 atoms): 2,189 s on 16 vCPUs (AMD EPYC).", "a search for a step's saddles with the learned potential PET-MAD, 2 runs (159 atoms): 5,048 to 5,673 s each on 16 vCPUs (AMD EPYC, Intel Xeon).", "rev-vdW-DF2 search for a saddle and its ends in our DFT code, with the learned potential PET-MAD choosing the steps, 2 runs (159 atoms): 2,956 to 3,470 s each on 16 vCPUs (AMD EPYC).", "rev-vdW-DF2 relaxation of a slab in our DFT code (144 atoms): 66 s on 16 vCPUs (AMD EPYC).", "rev-vdW-DF2 single point on a slab in our DFT code, with a search for lower electronic states, 2 runs (144 atoms): 41 to 635 s each on 16 vCPUs (AMD EPYC).", "r²SCAN+rVV10 single point on a slab in our DFT code, with a search for lower electronic states, 2 runs (144 to 159 atoms): 256 to 570 s each on 16 vCPUs (AMD EPYC).", "optB88-vdW single point on a slab in our DFT code, with a search for lower electronic states, 2 runs (144 to 159 atoms): 76 to 91 s each on 16 vCPUs (AMD EPYC).", "RPBE single point on a slab in our DFT code, with a search for lower electronic states, 2 runs (144 to 159 atoms): 65 to 122 s each on 16 vCPUs (AMD EPYC, Intel Xeon).", "searches for saddles and their ends with a learned potential, and not DFT (159 atoms): 51 s on one shared H100.", "rev-vdW-DF2 single point on a slab in our DFT code, with a search for lower electronic states (159 atoms): 349 s on 32 vCPUs (AMD EPYC).", "rev-vdW-DF2 force constants of an adsorbate by finite differences in our DFT code, 3 runs (159 atoms): 1,478 to 2,736 s each on 16 vCPUs (AMD EPYC, Intel Xeon)."]}